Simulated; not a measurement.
{"series": "Core levels of the products of the adsorption of H2O2 on hydroxylated crystalline oxides", "what_changes": "the oxide", "about": "These values are gathered from the members' own records, and the series may have further members that aren't given here. A pair of members is compared in the methods that have both. The methods disagree on it if two put it in opposite orders, each by more than any stated margin, and it's otherwise too close to tell if one is within that margin. Signs are counted likewise. A percentage is null where the mean size is within the margin. Agreement between methods doesn't show that they're right.", "quantities": [{"quantity": "O 1s binding energy from the clean face's vacuum level, in eV", "methods_and_checks": ["Plane-wave PAW DFT in VASP 6.6.1, as the difference of total energies with and without a core hole, corrected on a surface for the hole's periodic images. Each functional takes the same structure, which r²SCAN+rVV10 in our DFT code relaxed, mostly from a learned potential's proposal. Each element's binding energies are tied to one measured line, so the functionals' agreement on their size shows little, and it's their changes between members that test them. The runs have a frozen core, and on our test molecules r²SCAN's 2p shifts of Al, Si, P and S were on average 6 to 7% larger than all-electron PySCF's, by up to 0.6 eV, and some metals' were off by as large a share or more. A small shift whose initial- and final-state parts nearly cancel can be off by a larger one. A member with unlike atoms of an element gives the sort that its note names. Unless the quantity names an element, that atom can be of another element from one member to the next, as the one that binds comes first. Outside metals each face has its own zero, its vacuum level, so a change of binding energy between faces includes that of their potentials, and spectra wouldn't show it as it stands. Members can differ in their site and coverage, and their own records have the known errors."], "members": [{"member": "hydroxylated wurtzite ZnO(0001), with 5.6 bridging OH per nm²", "note": "1s of O in HO2, bonded to O, and to Zn of the surface; its own record has a doubt. Its energy was slow to settle, probably as electrons drifted into a level that the hole pulls down, so every functional's value may include some or all of that transfer.", "r²SCAN": 534.68, "HSE06": 534.71, "PBEsol": 534.83}, {"member": "hydroxylated monoclinic ZrO₂(-111), with 4.5 bridging OH per nm²", "note": "1s of O in HO2, bonded to O, and to 2 Zr of the surface; its own record has a doubt; its sort is unchecked against measurements. Its energy was slow to settle, probably as electrons drifted into a level that the hole pulls down, so every functional's value may include some or all of that transfer.", "r²SCAN": 536.9, "HSE06": 537.02, "PBEsol": 536.99}], "agreement": {"margin": 0.1, "all methods": {"on_each_member's_sign": {"agree": 2, "disagree": 0}, "on_each_pair's_order": {"agree": 1, "disagree": 0}}, "HSE06 against r²SCAN": {"on_each_member's_sign": {"agree": 2, "disagree": 0}, "on_each_pair's_order": {"agree": 1, "disagree": 0}, "mean_difference": 0.075, "mean_absolute_difference_as_percent_of_the_mean_size": 0.0, "mean_absolute_difference_in_changes_between_members_as_percent_of_their_mean_size": 4.1}, "PBEsol against r²SCAN": {"on_each_member's_sign": {"agree": 2, "disagree": 0}, "on_each_pair's_order": {"agree": 1, "disagree": 0}, "mean_difference": 0.12, "mean_absolute_difference_as_percent_of_the_mean_size": 0.0, "mean_absolute_difference_in_changes_between_members_as_percent_of_their_mean_size": 2.7}}}, {"quantity": "shift from free H2O2's O bonded to H and O, in eV", "methods_and_checks": ["Plane-wave PAW DFT in VASP 6.6.1, as the difference of total energies with and without a core hole, corrected on a surface for the hole's periodic images. Each functional takes the same structure, which r²SCAN+rVV10 in our DFT code relaxed, mostly from a learned potential's proposal. Each element's binding energies are tied to one measured line, so the functionals' agreement on their size shows little, and it's their changes between members that test them. The runs have a frozen core, and on our test molecules r²SCAN's 2p shifts of Al, Si, P and S were on average 6 to 7% larger than all-electron PySCF's, by up to 0.6 eV, and some metals' were off by as large a share or more. A small shift whose initial- and final-state parts nearly cancel can be off by a larger one. A member with unlike atoms of an element gives the sort that its note names. Unless the quantity names an element, that atom can be of another element from one member to the next, as the one that binds comes first. Outside metals each face has its own zero, its vacuum level, so a change of binding energy between faces includes that of their potentials, and spectra wouldn't show it as it stands. Members can differ in their site and coverage, and their own records have the known errors."], "members": [{"member": "hydroxylated wurtzite ZnO(0001), with 5.6 bridging OH per nm²", "note": "1s of O in HO2, bonded to O, and to Zn of the surface; counted from free H2O2's O bonded to H and O; its own record has a doubt. Its energy was slow to settle, probably as electrons drifted into a level that the hole pulls down, so every functional's value may include some or all of that transfer.", "r²SCAN": -6.19, "HSE06": -6.18, "PBEsol": -6.14}, {"member": "hydroxylated monoclinic ZrO₂(-111), with 4.5 bridging OH per nm²", "note": "1s of O in HO2, bonded to O, and to 2 Zr of the surface; counted from free H2O2's O bonded to H and O; its own record has a doubt; its sort is unchecked against measurements. Its energy was slow to settle, probably as electrons drifted into a level that the hole pulls down, so every functional's value may include some or all of that transfer.", "r²SCAN": -3.97, "HSE06": -3.88, "PBEsol": -3.98}], "agreement": {"margin": 0.1, "all methods": {"on_each_member's_sign": {"agree": 2, "disagree": 0}, "on_each_pair's_order": {"agree": 1, "disagree": 0}}, "HSE06 against r²SCAN": {"on_each_member's_sign": {"agree": 2, "disagree": 0}, "on_each_pair's_order": {"agree": 1, "disagree": 0}, "mean_difference": 0.05, "mean_absolute_difference_as_percent_of_the_mean_size": 1.0, "mean_absolute_difference_in_changes_between_members_as_percent_of_their_mean_size": 3.6}, "PBEsol against r²SCAN": {"on_each_member's_sign": {"agree": 2, "disagree": 0}, "on_each_pair's_order": {"agree": 1, "disagree": 0}, "mean_difference": 0.02, "mean_absolute_difference_as_percent_of_the_mean_size": 0.6, "mean_absolute_difference_in_changes_between_members_as_percent_of_their_mean_size": 2.7}}}, {"quantity": "shift from the substrate's own line, of a surface atom that the species has changed, in eV", "methods_and_checks": ["Plane-wave PAW DFT in VASP 6.6.1, as the difference of total energies with and without a core hole, corrected on a surface for the hole's periodic images. Each functional takes the same structure, which r²SCAN+rVV10 in our DFT code relaxed, mostly from a learned potential's proposal. Each element's binding energies are tied to one measured line, so the functionals' agreement on their size shows little, and it's their changes between members that test them. The runs have a frozen core, and on our test molecules r²SCAN's 2p shifts of Al, Si, P and S were on average 6 to 7% larger than all-electron PySCF's, by up to 0.6 eV, and some metals' were off by as large a share or more. A small shift whose initial- and final-state parts nearly cancel can be off by a larger one. A member with unlike atoms of an element gives the sort that its note names. Unless the quantity names an element, that atom can be of another element from one member to the next, as the one that binds comes first. Outside metals each face has its own zero, its vacuum level, so a change of binding energy between faces includes that of their potentials, and spectra wouldn't show it as it stands. Members can differ in their site and coverage, and their own records have the known errors."], "members": [{"member": "hydroxylated wurtzite ZnO(0001), with 5.6 bridging OH per nm²", "note": "2p3/2 of surface Zn bonded to 3 O, and to O of the species; its own record has a doubt. Its polar slab has a field that, by a PBEsol test of one ending, lowers the top's lines against the substrate's own by roughly 0.2 eV, which can be most of a shift.", "r²SCAN": 0.11, "HSE06": 0.17, "PBEsol": 0.06}, {"member": "hydroxylated monoclinic ZrO₂(-111), with 4.5 bridging OH per nm²", "note": "3d5/2 of surface Zr bonded to 6 O, and to O of the species; the mean of 1 at -0.01 and 1 at 0.44 in r²SCAN; its sort is unchecked against measurements", "r²SCAN": 0.21, "HSE06": 0.25, "PBEsol": 0.2}], "agreement": {"margin": 0.1, "all methods": {"on_each_member's_sign": {"agree": 1, "disagree": 0, "too_close_to_tell": 1}, "on_each_pair's_order": {"agree": 0, "disagree": 0, "too_close_to_tell": 1}}, "HSE06 against r²SCAN": {"on_each_member's_sign": {"agree": 2, "disagree": 0}, "on_each_pair's_order": {"agree": 0, "disagree": 0, "too_close_to_tell": 1}, "mean_difference": 0.05, "mean_absolute_difference_as_percent_of_the_mean_size": 31.3, "mean_absolute_difference_in_changes_between_members_as_percent_of_their_mean_size": null}, "PBEsol against r²SCAN": {"on_each_member's_sign": {"agree": 1, "disagree": 0, "too_close_to_tell": 1}, "on_each_pair's_order": {"agree": 0, "disagree": 0, "too_close_to_tell": 1}, "mean_difference": -0.03, "mean_absolute_difference_as_percent_of_the_mean_size": 18.7, "mean_absolute_difference_in_changes_between_members_as_percent_of_their_mean_size": null}}}]}